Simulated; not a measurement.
{"subject": "Segregation of W in place of Cu to the (112)[1-10] symmetric tilt boundary of CuAl2 (θ phase)", "series": ["Guests in place of Cu at the (112)[1-10] symmetric tilt boundary of CuAl2 (θ phase), in which the guest changes", "W in place of Cu at the grain boundaries of CuAl2 (θ phase), in which the boundary changes"], "method": "Plane-wave PAW r²SCAN, at a cutoff of 450 eV, with no spin–orbit coupling, zero-point energy or entropy. The periodic cell has 138 sites and one guest for every 0.83 nm² of the boundary, 9.8 Å from its images. Its size is fixed, and its second boundary, whose atoms are held, is 12.1 Å away. The learned potential PET-MAD proposed forms at the boundary from 61 starts. r²SCAN relaxed 10 of those forms, mostly the likeliest to be lowest. The perfect crystal, in a cell of 96 sites, was searched likewise. Throughout, the perfect crystal included, the guest replaces one Cu atom. It may prefer another sort of site, which isn't compared here. A guest beside a vacancy wasn't tried, and a large one may lie lower there. Relaxations ran to 0.015 eV/Å, looser than the program's default, on 6 k-points with a Gaussian smearing of 0.25 eV. Each energy is a single point on 31 k-points, at a smearing of 0.15 eV, with a search for lower electronic states, extrapolated to no smearing. In those the program solves a few k-points and interpolates to the rest, which isn't its default, and the search's trials take a coarser mesh. The other cells' meshes are about as dense. The other methods are such single points on r²SCAN's lowest structures, scaled to their own volume of CuAl2: PBEsol (360 eV, lengths × 1.0011) and RPBE (360 eV, lengths × 1.0199). Neighbours are an element's atoms up to 1.25 times as far as its nearest. A Bader charge is left out where the program warned that the basins are ill-defined. A segregation energy is a form's energy less that of the guest's lowest form in the perfect crystal, so a negative one means that the boundary binds it. Whether the guest would dissolve or precipitate isn't tested.", "known_errors": "In our tests on 6 cases in conducting compounds, twice the area moved the lowest segregation energy by 0.03 eV on average (3% of the mean size, and at most 0.05 eV), and the change in the work of separation by 0.02 eV on average (2% of the mean size, and at most 0.03 eV). Harder searches on other potentials found a form over 0.05 eV lower, in the bulk or at the boundary, in 1 of 20 random cases, and on the faces in 1 of 20. The wider cells were of NiAl, RuAl and TiN, the searches were in those, ZrN and TaN, and neither had a silicide or an antisite.", "lab_check": "Too few measurements could be compared to pass or fail our segregation energies in conducting compounds. Against the only one, a loosely measured free energy in NiAl, r²SCAN bound the guest too strongly, by 438% of the measured size.", "clean_boundary": {"method": "r²SCAN", "crystal": "θ phase", "disorientation_deg": 59.03, "energy_J_m2": 0.232, "excess_volume_A": 0.06, "work_of_separation_J_m2": 2.27, "roomiest_hole_radius_A": 2.33, "roomiest_hole_radius_in_the_bulk_A": 1.85, "repeat_in_coincidence_cells": 2, "found_by": "A search of 14,672 trials on interatomic potentials, ranked by the learned PET-MAD, varied the grains' slide, the boundary's number of atoms and its repeat, at the crystal's composition. r²SCAN relaxed the lowest candidates, and this is the lowest of those that ended soundly, or the simplest that ties with it."}, "in_the_perfect_crystal": [{"form": "in place of Cu", "r²SCAN": {"site_without_the_guest": {"neighbours": "2 Cu at a mean 2.40 Å and 8 Al at a mean 2.56 Å", "Voronoi_volume_A3": 12.1}, "guest_to_neighbours_A": {"Cu": [2.46, 2.47], "Al": [2.61, 2.61, 2.61, 2.61, 2.61, 2.61, 2.62, 2.62]}, "guest_Voronoi_volume_A3": 13.0, "largest_move_of_the_host_A": 0.07, "guest_Bader_charge_e": -3.6}}], "at_the_boundary": [{"form": "in place of Cu, on the plane", "such_places_per_nm2": 1.21, "r²SCAN": {"site_without_the_guest": {"neighbours": "7 Al at a mean 2.59 Å and 2 Cu at a mean 2.60 Å", "Voronoi_volume_A3": 13.8}, "guest_off_that_site_A": 0.37, "guest_to_neighbours_A": {"Al": [2.55, 2.66, 2.66, 2.66, 2.67, 2.74, 2.77, 2.83, 2.94], "Cu": [2.64, 2.95, 3.03]}, "guest_Voronoi_volume_A3": 14.6, "largest_move_of_the_host_A": 0.32, "guest_Bader_charge_e": -3.07, "segregation_energy_eV": -1.02}}, {"form": "in place of Cu, 1.9 Å from the plane", "such_places_per_nm2": 1.21, "r²SCAN": {"site_without_the_guest": {"neighbours": "9 Al at a mean 2.63 Å and 2 Cu at a mean 2.62 Å", "Voronoi_volume_A3": 13.0}, "guest_to_neighbours_A": {"Al": [2.55, 2.56, 2.59, 2.59, 2.62, 2.64, 2.65, 2.72, 2.73], "Cu": [2.58, 2.8]}, "guest_Voronoi_volume_A3": 13.3, "largest_move_of_the_host_A": 0.26, "guest_Bader_charge_e": -4.28, "segregation_energy_eV": -0.98}}, {"form": "in place of Cu, on the plane (the roomiest site)", "such_places_per_nm2": 1.21, "r²SCAN": {"site_without_the_guest": {"neighbours": "9 Al at a mean 2.68 Å and 2 Cu at a mean 2.70 Å", "Voronoi_volume_A3": 13.9}, "guest_to_neighbours_A": {"Al": [2.53, 2.63, 2.65, 2.66, 2.71, 2.74, 2.78, 2.81, 2.85, 3.12], "Cu": [2.62, 2.87]}, "guest_Voronoi_volume_A3": 14.4, "largest_move_of_the_host_A": 0.31, "segregation_energy_eV": -0.95}}, {"form": "in place of Cu, 1.5 Å from the plane", "such_places_per_nm2": 1.21, "r²SCAN": {"site_without_the_guest": {"neighbours": "8 Al at a mean 2.59 Å and 2 Cu at a mean 2.62 Å", "Voronoi_volume_A3": 13.1}, "guest_to_neighbours_A": {"Al": [2.53, 2.55, 2.58, 2.62, 2.65, 2.67, 2.68, 2.69, 2.77], "Cu": [2.59, 2.83]}, "guest_Voronoi_volume_A3": 13.4, "largest_move_of_the_host_A": 0.36, "guest_Bader_charge_e": -4.02, "segregation_energy_eV": -0.83}}, {"form": "in place of Cu, 1.9 Å from the plane", "such_places_per_nm2": 1.21, "r²SCAN": {"site_without_the_guest": {"neighbours": "8 Al at a mean 2.58 Å and 2 Cu at a mean 2.70 Å", "Voronoi_volume_A3": 13.3}, "guest_to_neighbours_A": {"Al": [2.54, 2.56, 2.59, 2.6, 2.6, 2.64, 2.64, 2.72, 2.75], "Cu": [2.57, 2.85]}, "guest_Voronoi_volume_A3": 13.3, "largest_move_of_the_host_A": 0.45, "guest_Bader_charge_e": -4.32, "segregation_energy_eV": -0.83}}, {"form": "in place of Cu, 0.2 Å from the plane", "such_places_per_nm2": 1.21, "r²SCAN": {"site_without_the_guest": {"neighbours": "7 Al at a mean 2.52 Å and 3 Cu at a mean 2.75 Å", "Voronoi_volume_A3": 13.1}, "guest_to_neighbours_A": {"Al": [2.49, 2.63, 2.66, 2.66, 2.7, 2.7, 2.79, 2.97, 3.0], "Cu": [2.68, 2.75, 3.1]}, "guest_Voronoi_volume_A3": 14.6, "largest_move_of_the_host_A": 0.82, "segregation_energy_eV": -0.73}}, {"form": "in place of Cu, 1.6 Å from the plane (the tightest site)", "such_places_per_nm2": 1.21, "r²SCAN": {"site_without_the_guest": {"neighbours": "8 Al at a mean 2.55 Å and 2 Cu at a mean 2.48 Å", "Voronoi_volume_A3": 12.3}, "guest_to_neighbours_A": {"Al": [2.53, 2.54, 2.61, 2.61, 2.65, 2.67, 2.68, 2.7, 2.89], "Cu": [2.61, 2.78, 3.14]}, "guest_Voronoi_volume_A3": 13.6, "largest_move_of_the_host_A": 1.18, "guest_Bader_charge_e": -3.94, "segregation_energy_eV": -0.6}}], "lowest_form": {"segregation_energy_eV": {"r²SCAN": -1.02, "PBEsol": -0.85, "RPBE": -0.71}, "agreement": "The methods agree on the sign. In r²SCAN, PBEsol and RPBE the boundary binds the guest. They span 0.31 eV, or 30% of the largest."}, "cohesion": {"method": "The cell is parted at the weakest cut that was found for the clean boundary (others may be as weak) by 13 Å of vacuum, with a dipole correction, and relaxed. The change in the work of separation is the guest's energy on the faces less that in its lowest form at the boundary (Rice and Wang's measure), so a positive one strengthens it and a negative one embrittles it. This is ideal brittle parting, with no plasticity, and it matters only as far as the guest gathers there. r²SCAN relaxed 5 of the potential's forms on the faces.", "lab_check": "Too few measurements could be compared to pass or fail our changes to cohesion in conducting compounds. r²SCAN had the right sign for 0 of 2 guests that mechanical tests find to strengthen NiAl's boundaries, or for 2 of 2 with the guest left where the cut finds it. No other compound was checked.", "doubts": ["Some of these results are doubtful; see the notes after them."], "with_the_guest_in_its_lowest_form_on_or_just_under_either_face": {"form": "in place of Cu, 1.6 Å beneath the outermost plane of a face that ends in Al", "r²SCAN": {"site_without_the_guest": {"neighbours": "8 Al at a mean 2.65 Å and 2 Cu at a mean 2.58 Å", "Voronoi_volume_A3": 14.9}, "guest_to_neighbours_A": {"Al": [2.57, 2.65, 2.66, 2.66, 2.66, 2.69, 2.77, 2.78, 2.79], "Cu": [2.66, 2.72]}, "guest_Voronoi_volume_A3": 15.2, "largest_move_of_the_host_A": 0.44, "guest_Bader_charge_e": -3.47, "change_in_work_function_eV": -0.08, "segregation_energy_eV": -0.99}, "at_this_coverage": {"r²SCAN": {"percent_of_the_clean_work": 0.3}}}, "with_the_guest_left_where_that_cut_finds_it": {"form": "in place of Cu, 0.3 Å beneath the outermost plane of a face that ends in Al, though open to the vacuum", "r²SCAN": {"site_without_the_guest": {"neighbours": "6 Al at a mean 2.53 Å and 2 Cu at a mean 2.64 Å"}, "guest_to_neighbours_A": {"Al": [2.54, 2.55, 2.55, 2.56, 2.56, 2.8], "Cu": [2.69, 2.8]}, "largest_move_of_the_host_A": 0.38, "guest_Bader_charge_e": -3.09, "change_in_work_function_eV": 0.0, "segregation_energy_eV": 0.14}, "change_in_work_of_separation_eV_per_guest": {"r²SCAN": 1.16, "PBEsol": 1.08, "RPBE": 1.0}, "at_this_coverage": {"r²SCAN": {"J_m2": 0.22, "percent_of_the_clean_work": 9.9}}, "agreement": "The methods agree on the sign. In r²SCAN, PBEsol and RPBE it raises the work of this parting, which isn't the easiest. They span 0.16 eV, or 14% of the largest."}, "notes_on_the_results": {"doubts": ["So its faces are metastable, and the value of a guest that disturbs them is unsure by up to about 0.7 eV."]}}, "structure": {"about": "The lowest form at the boundary, relaxed in r²SCAN, in Å, from the guest outwards. The boundary is normal to z.", "cell": [[8.487, 4.875, 0.0], [0.0, 9.75, 0.0], [0.0, 0.0, 24.134]], "atoms": "W 0.00 0.00 0.00; Al 1.01 0.81 -2.20; Cu -0.77 -1.78 1.79; Al -0.70 -2.48 -0.65; Al 2.64 -0.29 -0.18; Al -1.43 0.73 2.12; Al 1.43 1.93 1.18; Al -0.43 2.61 -0.74; Al -1.79 0.59 -2.02; Al 1.33 -0.48 2.45; Al -2.76 -0.94 0.33; Cu 1.50 -1.76 -1.84; Cu -2.54 1.63 0.20; Al 1.49 -2.73 0.84; Cu -0.75 3.17 1.67; Cu -2.71 -1.85 -1.96; Al -0.52 -1.84 -3.45; Cu -0.71 -0.58 3.98; Cu 1.63 3.21 -2.01; Cu 3.64 -1.72 1.57; Al 3.73 2.06 -1.00; Al 0.10 1.98 3.94; Cu 1.61 -0.58 -4.11; Cu -2.65 3.02 -1.95; Al 3.70 -0.46 -2.69; Al -2.87 -1.78 3.13; Al -0.52 3.04 -3.46; Al -1.50 -4.07 1.94; Al 0.79 -4.14 -2.22; Cu 0.10 -4.78 0.08; Al -0.52 0.67 -4.76; Cu -2.64 -0.60 -4.04; Al 0.09 -2.95 3.89; Cu 3.58 3.15 1.54; Al 2.77 1.93 3.78; Al -2.05 -4.28 -2.01; Cu 3.51 -0.55 3.75; Al 2.41 1.93 -4.18; Al -2.82 3.07 3.12; Al 2.55 4.54 -0.19; Al 1.36 4.50 2.40; Al -2.84 0.74 4.52; Al 1.42 -0.60 5.27; Al 2.77 -2.94 3.76; Al 2.38 -2.95 -4.09; Al -3.43 1.84 -4.05; Cu -0.74 4.35 3.87; Cu -0.72 0.68 5.99; Al -4.20 -4.09 1.79; Al -3.44 -3.02 -4.10; Cu 1.60 4.33 -4.15; Al -2.75 -5.66 0.26; Al -0.55 -4.19 -4.78; Al 3.72 4.48 -2.69; Al -1.50 -1.77 6.00; Cu 1.58 0.62 -6.22; Al 0.81 -1.81 -6.18; Al 3.69 -0.65 -5.52; Al -1.90 -1.84 -6.15; Cu -2.66 0.59 -6.14; Cu 3.49 4.34 3.77; Al -2.85 -4.14 4.50; Cu 3.53 0.66 5.86; Al -1.50 3.12 5.95; Al 1.40 4.28 5.23; Al 0.82 3.06 -6.20; Al 1.42 1.94 6.56; Al -1.90 3.02 -6.16; Al 4.21 5.63 1.78; Cu -0.71 -4.19 5.96; Al 1.42 -2.95 6.55; Cu -2.68 -5.49 -4.07; Al -4.19 -1.79 5.87; Al -0.56 0.50 -7.59; Al 3.71 6.86 -1.06; Al 3.72 4.23 -5.52; Al -2.83 0.60 7.35; Cu -2.67 -4.29 -6.16; Al 3.68 1.88 -6.83; Al 0.10 -0.57 8.03; Cu -0.70 1.91 8.03; Cu 1.58 5.50 -6.20; Al 2.76 -0.63 7.96; Cu -0.68 -3.00 8.04; Al 2.34 -0.65 -8.29; Cu 1.54 1.81 -8.31; Al -0.56 -4.37 -7.59; Cu 3.53 5.52 5.88; Cu -2.68 1.77 -8.23; Cu 3.53 1.86 7.97; Al -2.84 -4.27 7.31; Cu 1.57 -3.05 -8.26; Al -3.49 -0.69 -8.21; Al 0.08 4.31 8.02; Cu -2.69 -3.09 -8.21; Al -0.58 -1.85 -8.98; Al -2.82 -1.75 8.65; Al 2.74 4.23 7.95; Al -0.60 3.06 -8.96; Al 2.34 4.20 -8.28; Al 1.44 1.70 9.34; Al -2.82 3.14 8.64; Al -4.21 -6.66 5.87; Al 1.46 -3.07 9.36; Al -1.40 0.69 10.05; Al 0.75 0.44 -10.25; Al 3.70 6.75 -6.83; Cu -0.66 -1.72 10.14; Al -2.00 0.41 -10.19; Al 3.65 1.74 -9.64; Al -3.48 -5.58 -8.22; Cu -0.66 3.12 10.14; Al -4.22 0.50 9.87; Cu 1.50 -1.90 -10.48; Cu -2.70 -1.93 -10.39; Cu 3.63 -1.86 10.20; Cu 3.54 6.73 7.96; Cu 1.40 3.01 -10.50; Al -1.33 -4.15 10.13; Al 0.89 -4.34 -10.20; Cu -2.69 2.95 -10.40; Al 1.42 -0.75 11.05; Cu 3.63 2.98 10.24; Al -2.10 -4.37 -10.21; Al -4.19 -4.34 9.88; Al 3.60 -0.68 -10.99; Al 1.50 4.24 10.77; Al -2.70 -1.19 11.41; Al -0.68 1.97 -11.81; Al -0.56 -2.64 -11.74; Al 2.33 1.62 11.87; Al 3.70 6.51 -9.65; Al 3.57 4.11 -11.18; Cu -3.45 1.28 12.02; Al 2.53 -3.26 11.89; Cu -0.54 4.42 -11.83; Cu -3.73 -3.50 -12.02; Al -2.79 -6.01 11.41"}, "run_times": ["relaxations with the learned potential PET-MAD, which propose the guest's sites, 3 runs (96 to 138 atoms): 86 to 410 s each on 16 vCPUs (AMD EPYC).", "r²SCAN relaxation, 21 runs (96 to 138 atoms): 84 to 1,228 s each on 8 vCPUs (AMD EPYC, AMD EPYC 9755, Intel Xeon).", "r²SCAN single point, with a search for lower electronic states, in the DFT code (96 atoms): 375 s on 8 vCPUs (AMD EPYC).", "r²SCAN single point, with a search for lower electronic states, in the DFT code, 2 runs (96 to 138 atoms): 22 to 51 s each on one H200.", "PBEsol stresses of the perfect crystal, for its lattice, in the DFT code (6 atoms): 51 s on 16 vCPUs (AMD EPYC).", "PBEsol single point, with a search for lower electronic states, in the DFT code, 2 runs (96 atoms): 158 to 248 s each on 8 vCPUs (AMD EPYC).", "RPBE stresses of the perfect crystal, for its lattice, in the DFT code (6 atoms): 49 s on 16 vCPUs (AMD EPYC).", "RPBE single point, with a search for lower electronic states, in the DFT code, 2 runs (96 atoms): 138 to 178 s each on 8 vCPUs (AMD EPYC).", "r²SCAN single point, with a search for lower electronic states, in the DFT code, 3 runs (138 atoms): 32 to 40 s each on one H100.", "r²SCAN single point, with a search for lower electronic states, in the DFT code, 7 runs (138 atoms): 350 to 1,310 s each on 16 vCPUs (AMD EPYC 9755, Intel Xeon, Intel Xeon 6975P-C).", "PBEsol single point, with a search for lower electronic states, in the DFT code (138 atoms): 640 s on 16 vCPUs (Intel Xeon).", "PBEsol single point, with a search for lower electronic states, in the DFT code, 3 runs (138 atoms): 16 to 24 s each on one H100.", "RPBE single point, with a search for lower electronic states, in the DFT code (138 atoms): 366 s on 16 vCPUs (Intel Xeon).", "RPBE single point, with a search for lower electronic states, in the DFT code (138 atoms): 16 s on one H200.", "r²SCAN relaxation, 5 runs (138 atoms): 452 to 1,859 s each on 16 vCPUs (AMD EPYC 9755, Intel Xeon, Intel Xeon 6975P-C).", "PBEsol single point, with a search for lower electronic states, in the DFT code (138 atoms): 28 s on one H200.", "RPBE single point, with a search for lower electronic states, in the DFT code, 3 runs (138 atoms): 22 to 23 s each on one H100."]}